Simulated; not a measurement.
{"formula": "Ag2HgSiSe4", "space_group": "I-42m", "property": "effective masses", "method": {"name": "r²SCAN+rVV10 without spin–orbit coupling or phonons, as the bare bands' conductivity masses, averaged over each edge's carriers at 300 K", "program": "The DFT code and BoltzTraP2 26.3.1"}, "notes": ["A carrier's mass is the harmonic mean over directions.", "The distance to the next band is the least at one k-point, among the states within 0.1 eV of the edge.", "Spin–orbit coupling on its heavy atoms can change the masses markedly.", "Coordinates of k are in the reciprocal axes of the conventional cell.", "The remaining notes are on the crystal's structure and ground state.", "The ground state's two gaps alone don't show whether spin–orbit coupling has inverted the bands.", "r²SCAN+rVV10 puts Cu's and Ag's filled d levels too high, so such a compound's gap is typically 0.6 to 1.1 eV too narrow, and can close."], "caution": "Some of these results are doubtful; see the notes after them.", "values": {"electron_mass_mₑ": 0.092, "electron_masses_by_direction_mₑ": {"in the ab plane": 0.08, "along c": 0.13}, "electron_density_of_states_mass_mₑ": 0.084, "effective_density_of_conduction_states_at_300_K_per_cm3": 6.1e+17, "conduction_bottom_at": "Γ", "distance_to_the_next_conduction_band_eV": 2.2, "hole_mass_mₑ": 0.89, "hole_masses_by_direction_mₑ": {"in the ab plane": 0.6, "along c": 25}, "hole_density_of_states_mass_mₑ": 2.6, "effective_density_of_valence_states_at_300_K_per_cm3": 1e+20, "valence_top_at": "zone-boundary point k = (0.5, 0.5, 0)", "distance_to_the_next_valence_band_eV": 0.0}, "structure": {"cell": {"a": 5.827, "c": 11.976}, "sites": [["Ag", "4d", 0, 0.5, 0.25], ["Hg", "2a", 0, 0, 0], ["Si", "2b", 0, 0, 0.5], ["Se", "8i", 0.22, 0.22, 0.3834]], "relaxed_in": "r²SCAN+rVV10", "starting_structure": "a calculated one, made by putting other elements into a structure from the Materials Project or the Crystallography Open Database and relaxing it with the learned potential PET-OMat"}, "ground_state": {"method": "r²SCAN+rVV10", "program": "dft", "energy_above_hull_meV_per_atom": 29, "magnetic_order": "none"}, "notes_on_the_results": {"notes": ["The gap of these bands, 0.31 eV, is well under HSE06's with spin–orbit coupling, 0.91, so a light band's mass is probably too light."], "on_the_method": {"known_error": "These bands' gap is far from HSE06's, which our tests don't cover, and a light band's mass can then be off by a factor of two or more."}}, "run_times": {"this_property": ["r²SCAN+rVV10 single point with band energies, 2 runs (8 atoms, 147 k-points): 16 s (bands at 30 k-points) and 16 s (bands at 1 k-point) on 4 vCPUs (AMD EPYC).", "r²SCAN+rVV10 single point with band energies, 5 runs (8 atoms, 147 k-points): from 11 s (bands at 172 k-points) to 34 s (bands at 320 k-points) on 16 vCPUs, summing to 98 s.", "BoltzTraP2, band interpolation and Boltzmann transport (8 atoms, 4 bands, 518 irreducible k-points): 14 s on 4 vCPUs (AMD EPYC).", "Together these used 29 vCPU-minutes."]}}